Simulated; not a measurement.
{"formula": "GdIn3", "space_group": "Pm-3m", "property": "surface energy and work function", "of": {"face": "(1 1 1)", "termination": "GdIn3, with GdIn3 at 2.67 Å beneath it as cut"}, "method": {"name": "r²SCAN on a slab", "program": "dft", "known_error": "In our r²SCAN tests on four faces of Fe and Ni, work functions were 0.25 to 1.0 eV too low, and Fe's mean surface energy matched measurement; other magnets' are untested."}, "notes": ["The slab was started in the crystal's magnetic order, and no other was tried at the face.", "The surface stress is rough: in our test on one face of a metal, it went from 0.8 to 1.9 N/m with the mesh and the thickness.", "The moments are sizes, for each element's outermost atoms, however deep those lie. Each is within a sphere whose radius is about 0.4 of its atom's shortest bond, so a change in that bond at the face changes the value by that alone.", "The cut breaks 16.1 Gd–In (3.28 Å) and 16.1 In–In (3.28 Å) bonds per nm², for the two new faces together.", "The slab is bare and stoichiometric. A learned potential (PET-OMat, with Tb for Gd) chose its cut and starting positions, from which r²SCAN relaxed it. A reconstruction may have been missed, and no other thickness was tried.", "The remaining notes are on the crystal's structure and ground state.", "r²SCAN can choose the wrong magnetic order in a metal."], "values": {"surface_energy_J_per_m2": 0.78, "work_function_eV": 3.96, "tensile_surface_stress_averaged_over_directions_N_per_m": 1.4, "outer_atoms_move_out_from_slab_middle_A": {"Gd": -0.08, "In": 0.14}, "moment_within_spheres_of_topmost_atoms_μB": {"Gd": 7.25}, "their_moment_within_spheres_in_the_crystal_μB": {"Gd": 7.22}}, "structure": {"cell": {"a": 4.632}, "sites": [["Gd", "1a", 0, 0, 0], ["In", "3c", 0, 0.5, 0.5]], "relaxed_in": "r²SCAN", "starting_structure": "a calculated one from the Materials Project", "slab": {"atoms": 32, "thickness_A": 10.7, "surface_cell": {"a": 6.55, "b": 11.35, "gamma": 90.0}}}, "ground_state": {"method": "r²SCAN", "program": "dft", "energy_above_hull_meV_per_atom": 0, "magnetic_order": "antiferromagnetic"}, "run_times": {"this_property": ["The learned potential PET-OMat, first guess at the structure, which DFT may not use (8 atoms): 10 s on 4 vCPUs (AMD EPYC).", "The learned potential PET-OMat, screening and relaxations of candidate slabs, 3 runs (at most 96 atoms): from 23 s (1 face) to 65 s (9 faces) on 16 vCPUs (AMD EPYC), summing to 1.9 min.", "r²SCAN relaxation in a fixed cell, 4 runs (spin-polarised, cell with vacuum): from 50 s (24 atoms, 36 k-points, 4 steps) to 1.9 min (32 atoms, 24 k-points, 6 steps) on 16 vCPUs (AMD EPYC), summing to 4.6 min.", "r²SCAN single point, 8 runs (spin-polarised): from 12 s (8 atoms, 1,134 k-points) to 2.5 min (32 atoms, 54 k-points, cell with vacuum) on 16 vCPUs (AMD EPYC), summing to 6.2 min.", "Together these used 3.4 vCPU-hours.", "These runs were for 4 cuts of its faces together."]}}